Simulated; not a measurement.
{"material": "amorphous Ta₀.₉Zn₀.₁O₂.₃₅ on 4H-SiC", "family": "amorphous insulators on GaN and silicon carbide", "design": {"channel": "4H-SiC", "host": "Ta", "guest": "Zn", "share": 0.1, "nitrogen": 0}, "what": "one cell of amorphous Ta₀.₉Zn₀.₁O₂.₃₅", "formula": "Ta26Zn3O68", "method": "Quenched from the melt with the learned potential PET-MAD, which also gave the vibrations, and relaxed with its cell in r²SCAN (our DFT code). The gap with vibrations is from one snapshot, so its difference from the gap at rest is noisy. A gap is at Γ. It passes over one filled level for every 20 anions, and up to as many empty ones that are spread over fewer than ten atoms. The optical permittivity is from r²SCAN in VASP.", "check_against_measurements": {"summary": "Barriers for holes were compared with 18 photoemission values from three groups, mostly of simple oxides on GaN. A change of insulator within one group's values was 0.63 eV off, against 1.03 eV for predicting no change, but among the metal oxides alone it was hardly better than predicting no change. Barriers for electrons failed the same check (1.6 eV off, no better than no change), and oxynitrides, the interface's own dipole and the other properties are unchecked.", "properties": {"barrier for holes": {"bar": "missed, with an error in a change of 0.63 eV, where 0.5 was allowed and predicting no change gives 1.03", "least_change_taken_as_resolved": "0.65 eV"}}, "failed": {"barrier for electrons": "an error in a change of 1.63 eV, against a bar of 0.50 and 1.60 for predicting no change"}}, "known_limit": "Against 12 measured cases on GaN and SiC, ten of this method's conduction edges were within about 0.8 eV, as often high as low. MgO's was about 3 eV too low, and that of an oxide of Al and Ti 1.5 eV too high. So a change in the barrier for electrons between insulators was no better than predicting none.", "caveats": ["By our own rule, a cell is partly crystallised if its cations' strongest Bragg peak is over half a perfect crystal's. Glassy ones have 0.15 to 0.4 of it, and some lie between.", "The hybrid's gaps of these glasses can miss those of real films by about 2 eV either way. Silica's is 9.9 eV against a measured 8.9 (Afanas'ev and Stesmans, 2000), and MgO's barriers on GaN are 2.3 eV for holes and 0.1 for electrons, against a measured 1.2 and 2.8 (Supardan and colleagues, 2019)."], "quench_ps": 14.1, "partly_crystallised": false, "density_g_cm3": 7.078, "optical_permittivity_zz": 4.04, "gap_ev": {"r2scan": 3.973, "hse06": 5.062, "dielectric_dependent_pbe0": 5.806, "dielectric_dependent_pbe0_with_vibrations": 5.541}, "cations": {"Ta": {"anions_around": 5.692, "median_bond_angstrom": 1.953}, "Zn": {"anions_around": 4.0, "median_bond_angstrom": 1.953}}, "largest_force_left_ev_angstrom": 0.372, "structure_from_learned_potential": {"lattice_angstrom": [[11.261, 0.0, 0.0], [0.0, 11.261, 0.0], [0.0, 0.0, 11.261]], "sites_fractional": [["O", 0.5387, 0.3027, 0.4876], ["Ta", 0.9668, 0.8156, 0.5112], ["Ta", 0.5516, 0.6079, 0.0706], ["Ta", 0.7253, 0.9585, 0.0775], ["O", 0.6997, 0.1873, 0.7298], ["O", 0.103, 0.7601, 0.4351], ["O", 0.3058, 0.9289, 0.5522], ["Ta", 0.3721, 0.8482, 0.9222], ["O", 0.6993, 0.827, 0.9458], ["Zn", 0.4859, 0.3171, 0.144], ["O", 0.0282, 0.2799, 0.7993], ["O", 0.976, 0.5229, 0.0545], ["Ta", 0.1205, 0.5722, 0.9827], ["O", 0.8766, 0.8423, 0.3584], ["O", 0.8504, 0.9384, 0.5659], ["O", 0.8117, 0.3679, 0.2158], ["O", 0.2412, 0.576, 0.8386], ["Zn", 0.9932, 0.8269, 0.8294], ["O", 0.6486, 0.9535, 0.7494], ["O", 0.9122, 0.6225, 0.2447], ["O", 0.9248, 0.1797, 0.6109], ["Ta", 0.1432, 0.0598, 0.3318], ["O", 0.5283, 0.6288, 0.5665], ["Ta", 0.2946, 0.5112, 0.2408], ["O", 0.1688, 0.0625, 0.734], ["Ta", 0.2576, 0.3315, 0.5081], ["Ta", 0.8126, 0.746, 0.2358], ["O", 0.0807, 0.7382, 0.0702], ["O", 0.0332, 0.955, 0.9281], ["O", 0.2404, 0.1492, 0.4668], ["O", 0.4767, 0.7735, 0.8021], ["O", 0.0552, 0.9763, 0.206], ["O", 0.4595, 0.5485, 0.2012], ["O", 0.3605, 0.4565, 0.5681], ["Zn", 0.8776, 0.2058, 0.2186], ["Ta", 0.1046, 0.8953, 0.0716], ["O", 0.5713, 0.216, 0.2397], ["O", 0.2675, 0.9068, 0.0517], ["O", 0.3283, 0.3564, 0.1266], ["Ta", 0.2984, 0.0775, 0.6251], ["O", 0.4534, 0.0839, 0.6873], ["O", 0.8563, 0.8461, 0.1071], ["O", 0.8079, 0.0783, 0.1412], ["Ta", 0.1772, 0.6775, 0.7283], ["Ta", 0.1698, 0.2928, 0.1008], ["Ta", 0.9681, 0.4871, 0.5463], ["Ta", 0.8541, 0.258, 0.7558], ["O", 0.1343, 0.4322, 0.2234], ["O", 0.0359, 0.8078, 0.6677], ["Ta", 0.2721, 0.7856, 0.4426], ["O", 0.6001, 0.5783, 0.905], ["O", 0.8722, 0.4001, 0.6491], ["O", 0.0414, 0.6672, 0.8536], ["O", 0.3187, 0.3807, 0.3581], ["O", 0.5292, 0.0305, 0.4101], ["Ta", 0.6193, 0.4033, 0.8867], ["Ta", 0.5978, 0.1804, 0.3928], ["O", 0.6881, 0.4979, 0.5026], ["O", 0.9523, 0.4552, 0.3867], ["O", 0.1529, 0.4051, 0.9748], ["O", 0.626, 0.8351, 0.532], ["O", 0.6815, 0.7153, 0.3596], ["O", 0.5668, 0.4294, 0.7252], ["Ta", 0.9505, 0.4508, 0.2096], ["O", 0.2748, 0.6339, 0.3511], ["Ta", 0.6388, 0.7977, 0.7972], ["O", 0.7782, 0.3626, 0.8751], ["O", 0.1031, 0.3733, 0.5332], ["O", 0.2405, 0.9243, 0.3375], ["O", 0.435, 0.7955, 0.3685], ["O", 0.2774, 0.7101, 0.5952], ["O", 0.1551, 0.1588, 0.9872], ["O", 0.9855, 0.1504, 0.3531], ["O", 0.2057, 0.1686, 0.2251], ["O", 0.0474, 0.9815, 0.4751], ["O", 0.2396, 0.8183, 0.8244], ["Ta", 0.9021, 0.0786, 0.4896], ["Ta", 0.6936, 0.6648, 0.5307], ["Ta", 0.5731, 0.0979, 0.8142], ["O", 0.6486, 0.0584, 0.9637], ["O", 0.2461, 0.5916, 0.0954], ["O", 0.7574, 0.1425, 0.4136], ["O", 0.4403, 0.9933, 0.8959], ["O", 0.0028, 0.2903, 0.1321], ["O", 0.578, 0.4241, 0.0516], ["O", 0.5353, 0.2563, 0.8853], ["Ta", 0.5769, 0.8663, 0.3792], ["Ta", 0.0662, 0.1285, 0.8512], ["O", 0.6876, 0.6602, 0.138], ["Ta", 0.5271, 0.4605, 0.5715], ["O", 0.8804, 0.6553, 0.5222], ["O", 0.4567, 0.7421, 0.0328], ["O", 0.0814, 0.5752, 0.63], ["O", 0.8964, 0.1134, 0.8438], ["O", 0.6448, 0.9004, 0.2166], ["O", 0.3031, 0.2503, 0.6479], ["O", 0.7298, 0.6966, 0.6971]]}, "structure_after_r2scan": {"lattice_angstrom": [[11.491, -0.426, 0.672], [-0.426, 10.712, 0.021], [0.672, 0.021, 11.471]], "sites_fractional": [["O", 0.6096, 0.3218, 0.4832], ["Ta", 0.9814, 0.8037, 0.5211], ["Ta", 0.603, 0.5967, 0.0772], ["Ta", 0.7351, 0.9389, 0.0502], ["O", 0.6713, 0.2014, 0.7846], ["O", 0.1356, 0.7591, 0.4919], ["O", 0.316, 0.9561, 0.5233], ["Ta", 0.3173, 0.8141, 0.8939], ["O", 0.7822, 0.8407, 0.9007], ["Zn", 0.4635, 0.2999, 0.1143], ["O", 0.9987, 0.2776, 0.811], ["O", 0.9319, 0.4904, 0.1044], ["Ta", 0.0761, 0.5753, 0.0366], ["O", 0.9426, 0.7996, 0.3633], ["O", 0.8233, 0.8836, 0.5539], ["O", 0.7972, 0.2924, 0.2822], ["O", 0.2327, 0.6745, 0.8175], ["Zn", 0.9396, 0.8102, 0.8387], ["O", 0.6067, 0.9238, 0.7871], ["O", 0.8628, 0.5565, 0.31], ["O", 0.8523, 0.1629, 0.5982], ["Ta", 0.1377, 0.0711, 0.3152], ["O", 0.5329, 0.6447, 0.6237], ["Ta", 0.2882, 0.5414, 0.1985], ["O", 0.1541, 0.0888, 0.7198], ["Ta", 0.2758, 0.339, 0.4756], ["Ta", 0.845, 0.7154, 0.2567], ["O", 0.0287, 0.7084, 0.1667], ["O", 0.0168, 0.9511, 0.9284], ["O", 0.2027, 0.1873, 0.4127], ["O", 0.4594, 0.7354, 0.8729], ["O", 0.0444, 0.9849, 0.1849], ["O", 0.4547, 0.5838, 0.1627], ["O", 0.4072, 0.4468, 0.5265], ["Zn", 0.9096, 0.1179, 0.1986], ["Ta", 0.0438, 0.8613, 0.0719], ["O", 0.5457, 0.2766, 0.2486], ["O", 0.2053, 0.8568, 0.0219], ["O", 0.3199, 0.38, 0.0938], ["Ta", 0.3134, 0.0584, 0.6508], ["O", 0.4513, 0.0902, 0.7217], ["O", 0.8613, 0.8289, 0.1185], ["O", 0.8388, 0.0736, 0.0679], ["Ta", 0.1867, 0.7266, 0.6738], ["Ta", 0.1632, 0.2997, 0.0769], ["Ta", 0.9968, 0.4826, 0.5616], ["Ta", 0.844, 0.2387, 0.7591], ["O", 0.1211, 0.4644, 0.1927], ["O", 0.0341, 0.8151, 0.6886], ["Ta", 0.2991, 0.8084, 0.4109], ["O", 0.6326, 0.5738, 0.8995], ["O", 0.8836, 0.3884, 0.6522], ["O", 0.017, 0.6996, 0.9459], ["O", 0.2984, 0.4211, 0.3276], ["O", 0.5334, 0.0759, 0.3855], ["Ta", 0.6252, 0.3746, 0.8797], ["Ta", 0.638, 0.2264, 0.3531], ["O", 0.6874, 0.561, 0.4928], ["O", 0.9918, 0.4179, 0.4064], ["O", 0.1282, 0.4263, 0.9664], ["O", 0.5908, 0.8691, 0.5302], ["O", 0.7195, 0.7755, 0.3697], ["O", 0.5702, 0.4135, 0.7311], ["Ta", 0.9352, 0.4076, 0.2547], ["O", 0.2688, 0.6733, 0.3067], ["Ta", 0.6327, 0.7645, 0.8463], ["O", 0.7852, 0.3651, 0.8761], ["O", 0.1432, 0.3914, 0.5545], ["O", 0.2283, 0.9315, 0.3229], ["O", 0.4596, 0.8248, 0.347], ["O", 0.3171, 0.7168, 0.5591], ["O", 0.1465, 0.1766, 0.9595], ["O", 0.9715, 0.1317, 0.3491], ["O", 0.2059, 0.1693, 0.1867], ["O", 0.0302, 0.985, 0.4866], ["O", 0.2751, 0.8922, 0.752], ["Ta", 0.8733, 0.0494, 0.4828], ["Ta", 0.6786, 0.7291, 0.5533], ["Ta", 0.5389, 0.0721, 0.8563], ["O", 0.6267, 0.0324, 0.9864], ["O", 0.2428, 0.6263, 0.0623], ["O", 0.7442, 0.0618, 0.392], ["O", 0.404, 0.9702, 0.9226], ["O", 0.0047, 0.2716, 0.1524], ["O", 0.6, 0.4155, 0.0486], ["O", 0.5063, 0.2382, 0.9411], ["Ta", 0.5994, 0.9203, 0.3686], ["Ta", 0.0467, 0.1172, 0.8469], ["O", 0.7149, 0.6245, 0.175], ["Ta", 0.5531, 0.4728, 0.5794], ["O", 0.9161, 0.6324, 0.5448], ["O", 0.6091, 0.7698, 0.026], ["O", 0.0907, 0.5793, 0.6659], ["O", 0.8833, 0.0782, 0.8085], ["O", 0.6585, 0.9279, 0.2057], ["O", 0.3318, 0.2146, 0.5771], ["O", 0.7266, 0.7171, 0.7072]]}, "run_times": ["r²SCAN and HSE06 on the channel's crystal in our DFT code (8 atoms): 8 s on 16 vCPUs (Intel Xeon).", "melt, quench and vibrations of the glass with PET-MAD, 6 runs (97 atoms): 1,126 to 2,137 s each on 4 vCPUs (AMD EPYC, Intel Xeon).", "r²SCAN relaxation of the glass in our DFT code, 6 runs (97 atoms): 200 to 840 s each on 16 vCPUs (Intel Xeon).", "levels of the glass in our DFT code, once with HSE06 and twice with dielectric-dependent PBE0, 6 runs (97 atoms): 305 to 624 s each on 16 vCPUs (Intel Xeon).", "melt and quench of the insulator on the channel with PET-MAD, 10 runs (277 atoms): 1,338 to 4,144 s each on 16 vCPUs (AMD EPYC).", "r²SCAN relaxation of the stack in our DFT code, 10 runs (373 atoms): 227 to 545 s each on 16 vCPUs (Intel Xeon)."]}